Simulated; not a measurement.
{"formula": "Hf6InSb2", "space_group": "P-62m", "property": "Mössbauer parameters", "of": {"nucleus": "121Sb"}, "method": {"name": "r²SCAN", "program": "dft", "known_error": "In our tests its isomer shifts missed 16 measured ones by 0.5 mm/s on average, and its quadrupole couplings missed 83 measured ones of various elements, three of them Sb's, by 10% in the median."}, "notes": ["The parameters are for atoms at rest. Velocities are for the γ ray of 37.13 keV. The coupling is eQVzz, for the ground level's tabulated quadrupole moment Q of −543 mb (Stone, IAEA, INDC(NDS)-0833, 2021).", "The isomer shift is against InSb, from the density at the nucleus by a straight line that is fitted to the measured shifts of 16 sites. In our tests that line put InSb itself at +0.47 mm/s, and not at zero. How well it ranks similar crystals hasn't been tested.", "Spin–orbit coupling is left out, which can move the gradients at and beside Hf, In and Sb. In our tests it moved some heavy elements' by next to nothing, and Bi's in Bi₂Se₃ by over half."], "values": {"sites": {"Sb": {"isomer_shift_mm_per_s": 2.51, "quadrupole_coupling_mm_per_s": -1.74, "Vzz_1e21_V_per_m2": 3.97, "asymmetry": 0, "Vzz_axis": "along c"}}}, "structure": {"cell": {"a": 7.609, "c": 3.949}, "sites": [["Hf", "3f", 0.407, 0, 0], ["Hf", "3g", 0.745, 0, 0.5], ["In", "1a", 0, 0, 0], ["Sb", "2d", "1/3", "2/3", 0.5]], "relaxed_in": "r²SCAN", "starting_structure": "a calculated one from the Alexandria database"}, "ground_state": {"method": "r²SCAN", "program": "dft", "energy_above_hull_meV_per_atom": 49, "magnetic_order": "none"}, "notes_on_the_results": {"notes": ["By Löwdin's projections, Sb's valence shell holds 1.42 s and 3.69 p electrons, of which the p orbital along the axis of Vzz holds 1.21 electrons, and the two across it 1.24 each on average. These counts move charge from anions to cations, so they compare only between sites with like neighbours, and to about 0.03 electron. In our tests an imbalance of under 0.2 electron followed the gradient poorly. In a few test crystals an s electron was worth about −19 mm/s of shift, and a p electron +1."]}, "run_times": {"this_property": ["r²SCAN single point with electric field gradients (9 atoms, 2,541 k-points): 62 s on 16 vCPUs (Intel Xeon).", "r²SCAN single point with electric field gradients (9 atoms, 1,296 k-points): 2.1 min on 4 vCPUs (Intel Xeon).", "r²SCAN single point (9 atoms, 637 k-points): 37 s on 4 vCPUs (AMD EPYC).", "Together these used 27 vCPU-minutes."]}}